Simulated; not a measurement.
{"formula": "SrSn2Se4", "space_group": "I222", "property": "relaxed structure and formation energy", "method": {"name": "r²SCAN+rVV10", "program": "dft"}, "notes": ["DFT took every step of the relaxation. No distortion of lower symmetry was looked for, except any that an order of spins or orbitals brings, so the crystal may be unstable against one.", "The values with spin–orbit coupling rest on a further run, with no atom moved. All the others leave it out.", "The hull is built from a list of measured and predicted phases of these elements, in the same method. Most of those were relaxed by a learned potential and then loosely by DFT, which in a few left the potential's cell as it was.", "A label such as Sn1 counts that element's sites, in the structure's order.", "The formation energy is relative to fcc Sr (ferromagnetic in r²SCAN+rVV10, unlike the real metal; the moments lower that metal by about 8 meV per Sr atom), grey Sn and trigonal Se.", "The gap in r²SCAN+rVV10 is typically 20 to 30% too narrow, by our tests."], "caution": "Some of these results are doubtful; see the notes after them.", "values": {"formation_energy_eV_per_atom": -0.893, "energy_above_hull_meV_per_atom": 116, "cohesive_energy_eV_per_atom": 3.7, "band_gap_eV": 1.11, "gap_is_direct": false, "least_direct_gap_eV": 1.49, "density_g_per_cm3": 5.17, "volume_Å3_per_atom": 29.41, "magnetic_order": "none", "formation_energy_with_spin_orbit_eV_per_atom": -0.888, "band_gap_with_spin_orbit_eV": 1.09, "least_direct_gap_with_spin_orbit_eV": 1.43, "dimensions_of_bonding": 3, "is_polar": false, "nearest_neighbours_Å": {"Sn–Se": 2.55, "Sr–Se": 3.15}, "neighbours": {"Sr": "8 Se (4 at 3.15 and 4 at 3.43 Å) [SrSe₈ triangular dodecahedron]", "Sn1": "4 Se at 2.55 Å [SnSe₄ tetrahedron]", "Sn2": "4 Se at 2.95 Å [SnSe₄, with angles of 89, 120 and 121°]", "Se": "2 Sn at 2.55 and 2.95 Å and 2 Sr at 3.15 and 3.43 Å"}, "shortest_distances_of_other_pairs_Å": {"Sn–Sn": 3.59, "Sr–Sn": 3.75}, "lowest_mixture_of_other_formulas": [{"formula": "SnSe2", "space_group": "P-3m1", "share_of_atoms": 0.429, "formation_energy_eV_per_atom": -0.443, "structure_is_from": "the Materials Project"}, {"formula": "SnSe", "space_group": "Pnma", "share_of_atoms": 0.286, "formation_energy_eV_per_atom": -0.478, "structure_is_from": "the Materials Project"}, {"formula": "SrSe", "space_group": "Fm-3m", "share_of_atoms": 0.286, "formation_energy_eV_per_atom": -2.388, "structure_is_from": "the Materials Project"}], "energy_above_that_mixture_meV_per_atom": 116}, "measured": ["Measured on SrSn2Se4 (orthorhombic): density 5.245 g/cm³ (X-ray density).", "Measured on SrSn2Se4 (orthorhombic): density 5.245 g/cm³ (calculated from X-ray cell).", "Measured on SrSn2Se4 (Fdd2): volume 28.99 Å³/atom (293 K, diffraction)."], "structure": {"cell": {"a": 7.185, "b": 7.503, "c": 7.637}, "sites": [["Sr", "2a", 0, 0, 0], ["Sn", "2c", 0, 0, 0.5], ["Sn", "2d", 0, 0.5, 0], ["Se", "8k", 0.2069, 0.1957, 0.6905]], "relaxed_in": "r²SCAN+rVV10", "before_relaxation": {"source": "a calculated one from the Alexandria database", "space_group": "C2", "cell": {"a": 10.322, "b": 7.852, "c": 7.227, "beta": 131.45}, "sites": [["Sr", "2a", 0, 0, 0], ["Sn", "2a", 0, 0.5104, 0], ["Sn", "2b", 0, 0.4835, 0.5], ["Se", "4c", 0.1877, 0.3044, 0.9032], ["Se", "4c", 0.1993, 0.6734, 0.4936]]}}, "notes_on_the_results": {"notes": ["The crystal's relaxation began in space group C2 with 7 atoms in the primitive cell, and ended within 0.03 Å of the higher symmetry of space group I222.", "Through its 8 Se, Sr shares edges with 4 Sn, and corners with 8 Sr and 8 Sn. Through its 4 Se, each Sn shares edges with 2 Sr and 2 Sn, and corners with 4 Sr.", "Started from a learned potential's guess instead, DFT relaxes the crystal into another form, which isn't clearly lower.", "Another structure of this formula, in space group Fdd2, lies 69 meV per atom below the crystal. That structure has a formation energy of −0.962 eV per atom and 29.9 Å³ per atom, and is listed with 56 atoms in its primitive cell. On its own mesh of k-points, that structure's gap is 1.6 eV in r²SCAN+rVV10. The Materials Project or the COD lists a sample in that space group.", "No moments survive from a start with parallel spins.", "The band gap is indirect, from a point near k = (0, 0, 0.5) to the zone-boundary point k = (0.5, 0.5, 0). The least direct gap lies at a point near k = (0.1, 0, 0.64). Here k is in the reciprocal axes of the conventional cell."], "on_the_method": {"known_error": "On compounds with a large volume per atom in our tests, it missed measured formation enthalpies by 0.06 eV per atom and volumes by 1.7% on average. Its competing phases and elements may have used any of our builds. Put on one zero, their energies agreed within 0.13 meV per atom in nine of ten, but about one magnetic run in fifty ended in another state."}}, "run_times": {"relaxation_and_ground_state": ["The learned potential PET-MAD, first guess at the structure, which DFT may not use (7 atoms): 18 s on 4 vCPUs (AMD EPYC).", "r²SCAN+rVV10 single point, 4 runs (7 atoms): from 5 s (3×3×3 k-mesh) to 13 s (180 k-points) on 4 vCPUs (AMD EPYC), summing to 42 s.", "r²SCAN+rVV10 relaxation, 4 runs (7 atoms): from 12 s (45 k-points, 4 steps) to 35 s (45 k-points, 11 steps) on 4 vCPUs (AMD EPYC), summing to 84 s.", "r²SCAN+rVV10 relaxation (7 atoms, 192 k-points, 5 steps): 15 s on 16 vCPUs (AMD EPYC).", "r²SCAN+rVV10 single point with band energies, 5 runs (7 atoms, 45 k-points): from 7 s (bands at 15 k-points) to 21 s (bands at 78 k-points) on 4 vCPUs (AMD EPYC), summing to 56 s.", "r²SCAN+rVV10+SOC single point with band energies (7 atoms, 3×3×3 k-mesh, bands at 14 k-points): 11 s on 16 vCPUs (AMD EPYC).", "Together these used 20 vCPU-minutes."]}}